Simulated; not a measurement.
{"formula": "BaH2I", "space_group": "Fmmm", "property": "refractive index and optical absorption", "method": {"name": "r²SCAN+rVV10 by independent particles, moved to HSE06's gap, without excitons, local fields, phonons or spin–orbit coupling", "program": "dft", "known_error": "In our tests on 54 crystals with direct gaps over 1.2 eV, it missed the refractive index measured below the gap by 3% on average, while Abbe numbers were about a quarter too high, and absorption near the edge was often only half the measured."}, "notes": ["Local fields would lower the index and the absorption most for light polarised perpendicular to its layers. In our tests on four layered semiconductors, that index less the one within the layers was 0.2 to 0.6 too high, so a large birefringence may be half the real one, and a small one many times too small or of the wrong sign. If p, d or f levels of I form a band edge, spin–orbit coupling mixes them, which can brighten a weak or forbidden transition, though not one that parity forbids, and can shrink the spread between polarisations.", "The onsets share the error of HSE06's gap. In our tests on 150 semiconductors to which it gave 1 to 4 eV, HSE06 missed the measured gap by 0.3 eV on average, and was up to about 1 eV too narrow in ionic ones.", "Coordinates of k are in the reciprocal axes of the conventional cell.", "The remaining notes are on the crystal's structure and ground state.", "The gap in r²SCAN+rVV10 is typically 20 to 30% too narrow, by our tests."], "caution": "Some of these results are doubtful; see the notes after them.", "structure": {"cell": {"a": 6.484, "b": 6.503, "c": 19.403}, "sites": [["Ba", "8i", 0, 0, 0.1797], ["H", "8f", 0.25, 0.25, 0.25], ["H", "8g", 0.0578, 0, 0], ["I", "8i", 0, 0, 0.3936]], "relaxed_in": "r²SCAN+rVV10", "starting_structure": "a calculated one from the Alexandria database"}, "values": {"refractive_index_at_long_wavelengths": 1.92, "electronic_permittivity": 3.68, "refractive_index_at_589_nm": 1.98, "refractive_index_at_589_nm_by_polarisation": {"along a": 2.01, "along b": 1.98, "along c": 1.94}, "birefringence_at_long_wavelengths": 0.064, "birefringence_at_589_nm": 0.065, "abbe_number": 22, "onset_of_direct_absorption_at_1_per_μm_eV": 4.67, "onset_above_band_gap_eV": 0.77, "onset_of_direct_absorption_at_10_per_μm_eV": 4.95, "direct_absorption_at_589_nm_per_μm": 0, "efficiency_of_an_ideal_solar_cell_0.5_μm_thick_by_direct_absorption_percent": 0.0}, "ground_state": {"method": "r²SCAN+rVV10", "program": "dft", "energy_above_hull_meV_per_atom": 31, "magnetic_order": "none"}, "notes_on_the_results": {"notes": ["Every transition is moved up by 0.52 eV, which makes the least direct gap 3.99 eV, as in HSE06. The band gap in HSE06 is 3.90 eV, and without phonons nothing is absorbed between the two.", "The transition across r²SCAN+rVV10's least direct gap, at the zone-boundary point k = (0, 0, 1), is forbidden or nearly so: its Kane energy 2|p|²/m is under 0.01 eV. The first transition at that point whose mean Kane energy is 1 eV or more lies 0.98 eV higher.", "Direct absorption that is under 1 per μm, but can still matter in a thick piece, begins at the least direct gap of 3.99 eV.", "Some polarisation reaches 1 per μm at 4.62 eV, and at 4.85 eV all of them do, a spread of 0.23 eV. By axis, it is first reached at 4.85 eV along a, 4.84 eV along b and 4.62 eV along c.", "Up to 11 eV, the mean ε₂, smoothed by 0.1 eV, has a peak of 7.2 at 6.0 eV.", "Spin–orbit coupling, which is left out, narrows the least direct gap by 0.10 eV, and may move the onsets by as much.", "The remaining notes are on the crystal's structure and ground state.", "The crystal's relaxation began in space group Cm with 8 atoms in the primitive cell, and ended within 0.03 Å of the higher symmetry of space group Fmmm."]}, "run_times": {"this_property": ["HSE06 single point with band energies (8 atoms, 30 k-points, bands at 1 k-point): 8 s on 16 vCPUs (Intel Xeon).", "r²SCAN+rVV10 single point with independent-particle optics (8 atoms, 75 k-points, 77 bands, k·p interpolation between the k-points): 72 s on 4 vCPUs (Intel Xeon).", "r²SCAN+rVV10 single point with independent-particle optics (8 atoms, 75 k-points, 1 k-point for the optics, 27 empty bands): 50 s on 4 vCPUs (Intel Xeon).", "Together these used 10 vCPU-minutes."]}}